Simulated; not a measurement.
{"formula": "MgB2", "space_group": "P6/mmm", "property": "the elastic constants, and the bulk, shear and Young's moduli", "method": {"name": "small strains, starting from the crystal as relaxed in r²SCAN+D4", "program": "our DFT code", "run_in": "r²SCAN+D4", "as_run": ["Our DFT code strained the relaxed crystal, in r²SCAN+D4."], "in_general": "The cell is strained slightly along each independent direction, its atoms are relaxed, and the elastic constants are read from the stresses, in the ground state's own method and magnetic order. The moduli are Hill's means for a dense polycrystal at 0 K. They say how a perfect crystal gives at first, and nothing of when it yields or breaks. Our DFT code, VASP or ABINIT gives the forces and stresses, and our own scripts fit the constants to them. Outside our DFT code they also relax the atoms, and they correct VASP's stress for its cutoff."}, "notes": ["Our DFT code strained the relaxed crystal, in r²SCAN+D4."], "values": {"bulk_modulus_in_GPa": 156, "shear_modulus_in_GPa": 131, "Young's_modulus_in_GPa": 308}, "structure": {"cell": {"a": 3.06, "c": 3.494}, "sites": [["Mg", "1a", 0, 0, 0], ["B", "2d", "1/3", "2/3", 0.5]], "relaxed_in": "r²SCAN+D4", "starting_structure": "a measured one from the Crystallography Open Database"}, "notes_on_the_results": {"notes": ["Elastic constants in GPa (atoms relaxed under strains of about 2%, x along a and y in the plane of a and b): C₁₁ = 456, C₁₂ = 52.7, C₁₃ = 34.4, C₃₃ = 286, C₄₄ = 78.9.", "A polycrystal, by Hill's mean: bulk modulus 156 GPa, shear modulus 131 GPa, Young's modulus 308 GPa, Poisson's ratio 0.17.", "A scan of these strained cells with the program dftd4 found no sharp step in D4."]}, "run_times": {"this_calculation": ["Our DFT code, r²SCAN+D4 relaxation in a fixed cell for the elastic constants, 5 runs (3 atoms, 12,096 k-points): from 6 s (1 step) to 19 s (4 steps) on 16 vCPUs (Intel Xeon), summing to 66 s.", "dftd4, D4 dispersion coefficients under strain (3 atoms): 1 s on 4 vCPUs (Intel Xeon).", "Together these used 18 vCPU-minutes."]}}